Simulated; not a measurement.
{"formula": "BaCoP", "space_group": "P4/nmm", "property": "plasma frequency and Fermi velocity", "method": {"name": "r²SCAN+rVV10", "program": "The DFT code and BoltzTraP2 26.3.1", "known_error": "In our tests on 28 metals, its plasma frequencies missed the measured ones by 13% in the median and were mostly too high, most of all in the magnets Fe and FeSn, at 1.7 and 2.6 times the measured."}, "notes": ["BoltzTraP2 interpolated the bands from 507 irreducible k-points. The sums over the Fermi surface are at 300 K, without spin–orbit coupling. The plasma frequency is Drude's, unscreened. All electrons are taken to have one mean free path λ, which isn't calculated. Correlations that make electrons heavier are left out.", "These are the figures of the magnetic order that is given, and can change much with that order.", "The remaining notes are on the crystal's structure and ground state.", "r²SCAN puts the magnetic metals Cr, Fe and Co too low in energy beside many of their compounds, so one that has been made can seem unstable, most of all where that element is among its competing phases.", "r²SCAN+rVV10 can give a metal moments that are too large, or that the real one lacks, and can choose the wrong order."], "caution": "The crystal's structure or ground state is in some doubt; see the notes after the results.", "structure": {"origin_choice": 2, "cell": {"a": 3.862, "c": 9.831}, "sites": [["Ba", "2c", 0.25, 0.25, 0.2836], ["Co", "2a", 0.75, 0.25, 0], ["P", "2c", 0.25, 0.25, 0.8891]], "relaxed_in": "r²SCAN+rVV10", "starting_structure": "a calculated one from the Alexandria database"}, "values": {"plasma_frequency_eV": 2.72, "rms_fermi_velocity_1e5_m_per_s": 3.89, "resistivity_times_mean_free_path_1e-16_ohm_m2": 26.9, "lowest_plasma_frequency_eV": 1.68, "highest_plasma_frequency_eV": 3.11, "resistivity_times_mean_free_path_along_best_axis_1e-16_ohm_m2": 21.3, "resistivity_times_mean_free_path_along_worst_axis_1e-16_ohm_m2": 57.5}, "ground_state": {"method": "r²SCAN+rVV10", "program": "dft", "energy_above_hull_meV_per_atom": 74, "magnetic_order": "antiferromagnetic", "kind_of_order_is_decided_in_this_method": false}, "notes_on_the_results": {"notes": ["The plasma frequency is 3.11 eV in the ab plane and 1.68 along c, with a root mean square of 2.72. On their own k-mesh, these sums have 0.45 states per eV and atom at the Fermi level.", "The resistivity times λ is 21.3 × 10⁻¹⁶ Ω m² in the ab plane and 57.5 along c, with a harmonic mean of 26.9.", "The remaining notes are on the crystal's structure and ground state.", "Another structure of this formula, one from OQMD in space group Cmce, lies 32 meV per atom below the crystal.", "The magnetic order is undecided, since the lowest states are too close to rank with confidence."]}, "run_times": {"this_property": ["r²SCAN+rVV10 single point with band energies, 7 runs (12 atoms, 392 k-points, spin-polarised): from 33 s (bands at 44 k-points) to 2.0 min (bands at 320 k-points) on 16 vCPUs (Intel Xeon), summing to 8.3 min.", "BoltzTraP2, band interpolation and Boltzmann transport, 4 runs (12 atoms, 14 bands): from 3 s (44 irreducible k-points) to 9 s (507 irreducible k-points) on 4 vCPUs, summing to 21 s.", "Together these used 2.2 vCPU-hours."]}}